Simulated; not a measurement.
{"series": "Protons in whole cells of amorphous In–Ga–Zn oxides in which Zn is 1/6 of the cations", "what_changes": "how much of the rest is Ga, in place of In, and the rate of cooling where the members' names differ in it", "about": "These values are gathered from the members' own records, and the series may have further members that aren't given here. A pair of members is compared in the methods that have both. The methods disagree on it if two put it in opposite orders, each by more than any stated margin, and it's otherwise too close to tell if one is within that margin. Signs are counted likewise. A percentage is null where the mean size is within the margin. Agreement between methods doesn't show that they're right.", "quantities": [{"quantity": "the mean over cells of the level (+1/−1) between a cell's lowest forms, with H⁻ alone at −1, from the conduction edge, in eV", "methods_and_checks": ["Plane-wave PAW DFT, in periodic amorphous cells of about 72 metal atoms that a learned potential quenched and r²SCAN relaxed. r²SCAN found the structures, and the hybrids are single points there. DD-PBE0 has 1/ε∞ of exact exchange, and HISS is a double range-separated hybrid. \"HSE06, relaxed\" is no single point, but has each structure converged again in HSE06. The hybrids ran only at each cell's weightiest sites and saddles, of which there are mostly 10 to 25. The film wasn't annealed about the proton. At −1, H may be H⁻ on metal, or a hydroxyl beside two electrons that metals trap, which in In–Ga–Zn oxides is usually the lower. The methods share their cells, so they can agree on a difference that is only the cells' scatter, and the margin is only about one standard error of a difference. A formation energy has the Fermi level at the same method's conduction edge, with the atoms at rest, counts O from ½O₂ and H from ½H₂, and has Kumagai and Oba's correction for a charge's images, as the mean over the cell's converged structures at that charge. The level is the Fermi level at which the lowest forms that were found at the two charges tie, wherever they lie in the cell. It's counted from that edge, so one in the gap is negative. We found no measured thermodynamic level or formation energy of this defect in an amorphous film, so those and their trends with composition are unchecked. r²SCAN and HSE06 make H a shallow donor in crystalline ZnO, In₂O₃ and β-Ga₂O₃, as H or muonium is observed to be, while DD-PBE0 and HISS put its (+1/−1) level 0.3 eV under β-Ga₂O₃'s conduction edge. In dense amorphous InGaZnO₄ each method makes the lowest H⁺ stabler than the lowest H⁻ up to the conduction edge, in all eight cells, and in HSE06 no neutral atom was stable at any of 58 sites, as measured carriers and muons imply. A hydroxyl beside two trapped electrons, which was searched after that check, is stabler than the cell's lowest H⁺ at the edge in one of them in DD-PBE0 and HISS, and in none in r²SCAN or HSE06. With no bar set, H⁻'s filled level there (at the 50 or so sites where it stood out from the valence band) was on average 27% shallower in HSE06 than a measured state that grows with H but may be OH's, and 3 to 6% deeper in HISS and DD-PBE0. Five of hydrogen's harmonic wavenumbers in crystalline ZnO and In₂O₃ were 5.3% from measured ones in r²SCAN (root mean square, with the stretches' anharmonicity taken out), which just misses our bar of 5%. HSE06's gap of amorphous InGaZnO₄ is 21% under measured ones, and DD-PBE0's and HISS's are 8 to 9% over."], "members": [{"member": "In:Ga:Zn = 5:0:1, cooled at 30 K/ps", "note": "7 cells have it, and the standard error is about 0.03.", "r²SCAN": 1.42, "HSE06": 1.31, "DD-PBE0": 1.03, "HISS": 0.95, "HSE06, relaxed": 1.26}, {"member": "In:Ga:Zn = 4:1:1, cooled at 10 K/ps", "note": "7 cells have it, and the standard error is about 0.07.", "r²SCAN": 1.23, "HSE06": 1.1, "DD-PBE0": 0.77, "HISS": 0.75, "HSE06, relaxed": 1.05}, {"member": "In:Ga:Zn = 3:2:1, cooled at 10 K/ps", "note": "8 cells have it, and the standard error is about 0.05.", "r²SCAN": 1.09, "HSE06": 0.96, "DD-PBE0": 0.59, "HISS": 0.59, "HSE06, relaxed": 0.91}, {"member": "In:Ga:Zn = 2:3:1, cooled at 10 K/ps", "note": "8 cells have it, and the standard error is about 0.06.", "r²SCAN": 0.94, "HSE06": 0.77, "DD-PBE0": 0.34, "HISS": 0.39, "HSE06, relaxed": 0.74}, {"member": "In:Ga:Zn = 1:4:1, cooled at 10 K/ps", "note": "8 cells have it, and the standard error is about 0.07.", "r²SCAN": 0.66, "HSE06": 0.47, "DD-PBE0": 0.0, "HISS": 0.11, "HSE06, relaxed": 0.44}, {"member": "In:Ga:Zn = 0:5:1, cooled at 10 K/ps", "note": "8 cells have it, and the standard error is about 0.05.", "r²SCAN": 0.46, "HSE06": 0.26, "DD-PBE0": -0.26, "HISS": -0.09, "HSE06, relaxed": 0.24}], "agreement": {"margin": 0.1, "all methods": {"on_each_member's_sign": {"agree": 4, "disagree": 1, "too_close_to_tell": 1}, "on_each_pair's_order": {"agree": 15, "disagree": 0}}, "HSE06 against r²SCAN": {"on_each_member's_sign": {"agree": 6, "disagree": 0}, "on_each_pair's_order": {"agree": 15, "disagree": 0}, "mean_difference": -0.155, "mean_absolute_difference_as_percent_of_the_mean_size": 16.0, "mean_absolute_difference_in_changes_between_members_as_percent_of_their_mean_size": 10.1}, "DD-PBE0 against r²SCAN": {"on_each_member's_sign": {"agree": 4, "disagree": 1, "too_close_to_tell": 1}, "on_each_pair's_order": {"agree": 15, "disagree": 0}, "mean_difference": -0.555, "mean_absolute_difference_as_percent_of_the_mean_size": 57.4, "mean_absolute_difference_in_changes_between_members_as_percent_of_their_mean_size": 35.3}, "HISS against r²SCAN": {"on_each_member's_sign": {"agree": 5, "disagree": 0, "too_close_to_tell": 1}, "on_each_pair's_order": {"agree": 15, "disagree": 0}, "mean_difference": -0.517, "mean_absolute_difference_as_percent_of_the_mean_size": 53.4, "mean_absolute_difference_in_changes_between_members_as_percent_of_their_mean_size": 9.9}, "HSE06, relaxed against r²SCAN": {"on_each_member's_sign": {"agree": 6, "disagree": 0}, "on_each_pair's_order": {"agree": 15, "disagree": 0}, "mean_difference": -0.193, "mean_absolute_difference_as_percent_of_the_mean_size": 20.0, "mean_absolute_difference_in_changes_between_members_as_percent_of_their_mean_size": 6.6}}}, {"quantity": "the mean over cells of the level (+1/−1) between a cell's lowest forms, with the lower of H⁻ and a hydroxyl beside two trapped electrons, from the conduction edge, in eV", "methods_and_checks": ["Plane-wave PAW DFT, in periodic amorphous cells of about 72 metal atoms that a learned potential quenched and r²SCAN relaxed. r²SCAN found the structures, and the hybrids are single points there. DD-PBE0 has 1/ε∞ of exact exchange, and HISS is a double range-separated hybrid. \"HSE06, relaxed\" is no single point, but has each structure converged again in HSE06. The hybrids ran only at each cell's weightiest sites and saddles, of which there are mostly 10 to 25. The film wasn't annealed about the proton. At −1, H may be H⁻ on metal, or a hydroxyl beside two electrons that metals trap, which in In–Ga–Zn oxides is usually the lower. The methods share their cells, so they can agree on a difference that is only the cells' scatter, and the margin is only about one standard error of a difference. A formation energy has the Fermi level at the same method's conduction edge, with the atoms at rest, counts O from ½O₂ and H from ½H₂, and has Kumagai and Oba's correction for a charge's images, as the mean over the cell's converged structures at that charge. The level is the Fermi level at which the lowest forms that were found at the two charges tie, wherever they lie in the cell. It's counted from that edge, so one in the gap is negative. At −1, H was also searched throughout the cell as a hydroxyl beside two electrons that metals trap, mostly by drawing two metals together as the O between them made way. That search was at (¼, ¼, ¼), and passed over any form whose undoing left the glass itself lower. Each such form has its own correction for images. It had no hops, so how fast it arises is unknown. We found no measured thermodynamic level or formation energy of this defect in an amorphous film, so those and their trends with composition are unchecked. r²SCAN and HSE06 make H a shallow donor in crystalline ZnO, In₂O₃ and β-Ga₂O₃, as H or muonium is observed to be, while DD-PBE0 and HISS put its (+1/−1) level 0.3 eV under β-Ga₂O₃'s conduction edge. In dense amorphous InGaZnO₄ each method makes the lowest H⁺ stabler than the lowest H⁻ up to the conduction edge, in all eight cells, and in HSE06 no neutral atom was stable at any of 58 sites, as measured carriers and muons imply. A hydroxyl beside two trapped electrons, which was searched after that check, is stabler than the cell's lowest H⁺ at the edge in one of them in DD-PBE0 and HISS, and in none in r²SCAN or HSE06. With no bar set, H⁻'s filled level there (at the 50 or so sites where it stood out from the valence band) was on average 27% shallower in HSE06 than a measured state that grows with H but may be OH's, and 3 to 6% deeper in HISS and DD-PBE0. Five of hydrogen's harmonic wavenumbers in crystalline ZnO and In₂O₃ were 5.3% from measured ones in r²SCAN (root mean square, with the stretches' anharmonicity taken out), which just misses our bar of 5%. HSE06's gap of amorphous InGaZnO₄ is 21% under measured ones, and DD-PBE0's and HISS's are 8 to 9% over."], "members": [{"member": "In:Ga:Zn = 5:0:1, cooled at 30 K/ps", "note": "7 cells have it, and the standard error is about 0.09. In 7 of those cells it rests on a trap that is shallow in r²SCAN, and half or more of such forms ionised in a larger cell.", "r²SCAN": 1.02, "HSE06": 0.88, "DD-PBE0": 0.61, "HISS": 0.62, "HSE06, relaxed": 0.82}, {"member": "In:Ga:Zn = 4:1:1, cooled at 10 K/ps", "note": "7 cells have it, and the standard error is about 0.05. In 4 of those cells it rests on a trap that is shallow in r²SCAN, and half or more of such forms ionised in a larger cell.", "r²SCAN": 0.97, "HSE06": 0.81, "DD-PBE0": 0.49, "HISS": 0.53, "HSE06, relaxed": 0.76}, {"member": "In:Ga:Zn = 3:2:1, cooled at 10 K/ps", "note": "8 cells have it, and the standard error is about 0.06. In 3 of those cells it rests on a trap that is shallow in r²SCAN, and half or more of such forms ionised in a larger cell.", "r²SCAN": 0.78, "HSE06": 0.61, "DD-PBE0": 0.25, "HISS": 0.31, "HSE06, relaxed": 0.56}, {"member": "In:Ga:Zn = 2:3:1, cooled at 10 K/ps", "note": "8 cells have it, and the standard error is about 0.07. In 1 of those cells it rests on a trap that is shallow in r²SCAN, and half or more of such forms ionised in a larger cell.", "r²SCAN": 0.7, "HSE06": 0.51, "DD-PBE0": 0.1, "HISS": 0.22, "HSE06, relaxed": 0.46}, {"member": "In:Ga:Zn = 1:4:1, cooled at 10 K/ps", "note": "8 cells have it, and the standard error is about 0.05. In 1 of those cells it rests on a trap that is shallow in r²SCAN, and half or more of such forms ionised in a larger cell.", "r²SCAN": 0.5, "HSE06": 0.28, "DD-PBE0": -0.19, "HISS": -0.05, "HSE06, relaxed": 0.25}, {"member": "In:Ga:Zn = 0:5:1, cooled at 10 K/ps", "note": "8 cells have it, and the standard error is about 0.05.", "r²SCAN": 0.38, "HSE06": 0.18, "DD-PBE0": -0.34, "HISS": -0.15, "HSE06, relaxed": 0.15}], "agreement": {"margin": 0.13, "all methods": {"on_each_member's_sign": {"agree": 3, "disagree": 2, "too_close_to_tell": 1}, "on_each_pair's_order": {"agree": 12, "disagree": 0, "too_close_to_tell": 3}}, "HSE06 against r²SCAN": {"on_each_member's_sign": {"agree": 6, "disagree": 0}, "on_each_pair's_order": {"agree": 12, "disagree": 0, "too_close_to_tell": 3}, "mean_difference": -0.18, "mean_absolute_difference_as_percent_of_the_mean_size": 24.8, "mean_absolute_difference_in_changes_between_members_as_percent_of_their_mean_size": 11.5}, "DD-PBE0 against r²SCAN": {"on_each_member's_sign": {"agree": 3, "disagree": 2, "too_close_to_tell": 1}, "on_each_pair's_order": {"agree": 12, "disagree": 0, "too_close_to_tell": 3}, "mean_difference": -0.572, "mean_absolute_difference_as_percent_of_the_mean_size": 78.9, "mean_absolute_difference_in_changes_between_members_as_percent_of_their_mean_size": 48.0}, "HISS against r²SCAN": {"on_each_member's_sign": {"agree": 4, "disagree": 1, "too_close_to_tell": 1}, "on_each_pair's_order": {"agree": 12, "disagree": 0, "too_close_to_tell": 3}, "mean_difference": -0.478, "mean_absolute_difference_as_percent_of_the_mean_size": 66.0, "mean_absolute_difference_in_changes_between_members_as_percent_of_their_mean_size": 22.0}, "HSE06, relaxed against r²SCAN": {"on_each_member's_sign": {"agree": 6, "disagree": 0}, "on_each_pair's_order": {"agree": 12, "disagree": 0, "too_close_to_tell": 3}, "mean_difference": -0.225, "mean_absolute_difference_as_percent_of_the_mean_size": 31.0, "mean_absolute_difference_in_changes_between_members_as_percent_of_their_mean_size": 7.5}}}, {"quantity": "the mean over cells of a cell's lowest formation energy at charge +1, with the Fermi level at the conduction edge, in eV", "methods_and_checks": ["Plane-wave PAW DFT, in periodic amorphous cells of about 72 metal atoms that a learned potential quenched and r²SCAN relaxed. r²SCAN found the structures, and the hybrids are single points there. DD-PBE0 has 1/ε∞ of exact exchange, and HISS is a double range-separated hybrid. \"HSE06, relaxed\" is no single point, but has each structure converged again in HSE06. The hybrids ran only at each cell's weightiest sites and saddles, of which there are mostly 10 to 25. The film wasn't annealed about the proton. At −1, H may be H⁻ on metal, or a hydroxyl beside two electrons that metals trap, which in In–Ga–Zn oxides is usually the lower. The methods share their cells, so they can agree on a difference that is only the cells' scatter, and the margin is only about one standard error of a difference. A formation energy has the Fermi level at the same method's conduction edge, with the atoms at rest, counts O from ½O₂ and H from ½H₂, and has Kumagai and Oba's correction for a charge's images, as the mean over the cell's converged structures at that charge. The level is the Fermi level at which the lowest forms that were found at the two charges tie, wherever they lie in the cell. It's counted from that edge, so one in the gap is negative. We found no measured thermodynamic level or formation energy of this defect in an amorphous film, so those and their trends with composition are unchecked. r²SCAN and HSE06 make H a shallow donor in crystalline ZnO, In₂O₃ and β-Ga₂O₃, as H or muonium is observed to be, while DD-PBE0 and HISS put its (+1/−1) level 0.3 eV under β-Ga₂O₃'s conduction edge. In dense amorphous InGaZnO₄ each method makes the lowest H⁺ stabler than the lowest H⁻ up to the conduction edge, in all eight cells, and in HSE06 no neutral atom was stable at any of 58 sites, as measured carriers and muons imply. A hydroxyl beside two trapped electrons, which was searched after that check, is stabler than the cell's lowest H⁺ at the edge in one of them in DD-PBE0 and HISS, and in none in r²SCAN or HSE06. With no bar set, H⁻'s filled level there (at the 50 or so sites where it stood out from the valence band) was on average 27% shallower in HSE06 than a measured state that grows with H but may be OH's, and 3 to 6% deeper in HISS and DD-PBE0. Five of hydrogen's harmonic wavenumbers in crystalline ZnO and In₂O₃ were 5.3% from measured ones in r²SCAN (root mean square, with the stretches' anharmonicity taken out), which just misses our bar of 5%. HSE06's gap of amorphous InGaZnO₄ is 21% under measured ones, and DD-PBE0's and HISS's are 8 to 9% over."], "members": [{"member": "In:Ga:Zn = 5:0:1, cooled at 30 K/ps", "note": "7 cells have it, and the standard error is about 0.02.", "r²SCAN": -1.74, "HSE06": -1.64, "DD-PBE0": -1.36, "HISS": -1.36, "HSE06, relaxed": -1.59}, {"member": "In:Ga:Zn = 4:1:1, cooled at 10 K/ps", "note": "7 cells have it, and the standard error is about 0.09.", "r²SCAN": -1.55, "HSE06": -1.45, "DD-PBE0": -1.13, "HISS": -1.21, "HSE06, relaxed": -1.4}, {"member": "In:Ga:Zn = 3:2:1, cooled at 10 K/ps", "note": "8 cells have it, and the standard error is about 0.05.", "r²SCAN": -1.25, "HSE06": -1.14, "DD-PBE0": -0.78, "HISS": -0.87, "HSE06, relaxed": -1.09}, {"member": "In:Ga:Zn = 2:3:1, cooled at 10 K/ps", "note": "8 cells have it, and the standard error is about 0.07.", "r²SCAN": -1.2, "HSE06": -1.03, "DD-PBE0": -0.62, "HISS": -0.75, "HSE06, relaxed": -1.0}, {"member": "In:Ga:Zn = 1:4:1, cooled at 10 K/ps", "note": "8 cells have it, and the standard error is about 0.06.", "r²SCAN": -0.87, "HSE06": -0.69, "DD-PBE0": -0.24, "HISS": -0.43, "HSE06, relaxed": -0.67}, {"member": "In:Ga:Zn = 0:5:1, cooled at 10 K/ps", "note": "8 cells have it, and the standard error is about 0.10.", "r²SCAN": -0.56, "HSE06": -0.34, "DD-PBE0": 0.17, "HISS": -0.05, "HSE06, relaxed": -0.31}], "agreement": {"margin": 0.14, "all methods": {"on_each_member's_sign": {"agree": 5, "disagree": 1}, "on_each_pair's_order": {"agree": 14, "disagree": 0, "too_close_to_tell": 1}}, "HSE06 against r²SCAN": {"on_each_member's_sign": {"agree": 6, "disagree": 0}, "on_each_pair's_order": {"agree": 14, "disagree": 0, "too_close_to_tell": 1}, "mean_difference": 0.147, "mean_absolute_difference_as_percent_of_the_mean_size": 12.3, "mean_absolute_difference_in_changes_between_members_as_percent_of_their_mean_size": 11.3}, "DD-PBE0 against r²SCAN": {"on_each_member's_sign": {"agree": 5, "disagree": 1}, "on_each_pair's_order": {"agree": 14, "disagree": 0, "too_close_to_tell": 1}, "mean_difference": 0.535, "mean_absolute_difference_as_percent_of_the_mean_size": 44.8, "mean_absolute_difference_in_changes_between_members_as_percent_of_their_mean_size": 31.2}, "HISS against r²SCAN": {"on_each_member's_sign": {"agree": 5, "disagree": 0, "too_close_to_tell": 1}, "on_each_pair's_order": {"agree": 14, "disagree": 0, "too_close_to_tell": 1}, "mean_difference": 0.417, "mean_absolute_difference_as_percent_of_the_mean_size": 34.9, "mean_absolute_difference_in_changes_between_members_as_percent_of_their_mean_size": 14.0}, "HSE06, relaxed against r²SCAN": {"on_each_member's_sign": {"agree": 6, "disagree": 0}, "on_each_pair's_order": {"agree": 14, "disagree": 0, "too_close_to_tell": 1}, "mean_difference": 0.185, "mean_absolute_difference_as_percent_of_the_mean_size": 15.5, "mean_absolute_difference_in_changes_between_members_as_percent_of_their_mean_size": 8.6}}}, {"quantity": "the mean over cells of a cell's lowest formation energy at charge −1 as H⁻, with the Fermi level at the conduction edge, in eV", "methods_and_checks": ["Plane-wave PAW DFT, in periodic amorphous cells of about 72 metal atoms that a learned potential quenched and r²SCAN relaxed. r²SCAN found the structures, and the hybrids are single points there. DD-PBE0 has 1/ε∞ of exact exchange, and HISS is a double range-separated hybrid. \"HSE06, relaxed\" is no single point, but has each structure converged again in HSE06. The hybrids ran only at each cell's weightiest sites and saddles, of which there are mostly 10 to 25. The film wasn't annealed about the proton. At −1, H may be H⁻ on metal, or a hydroxyl beside two electrons that metals trap, which in In–Ga–Zn oxides is usually the lower. The methods share their cells, so they can agree on a difference that is only the cells' scatter, and the margin is only about one standard error of a difference. A formation energy has the Fermi level at the same method's conduction edge, with the atoms at rest, counts O from ½O₂ and H from ½H₂, and has Kumagai and Oba's correction for a charge's images, as the mean over the cell's converged structures at that charge. The level is the Fermi level at which the lowest forms that were found at the two charges tie, wherever they lie in the cell. It's counted from that edge, so one in the gap is negative. We found no measured thermodynamic level or formation energy of this defect in an amorphous film, so those and their trends with composition are unchecked. r²SCAN and HSE06 make H a shallow donor in crystalline ZnO, In₂O₃ and β-Ga₂O₃, as H or muonium is observed to be, while DD-PBE0 and HISS put its (+1/−1) level 0.3 eV under β-Ga₂O₃'s conduction edge. In dense amorphous InGaZnO₄ each method makes the lowest H⁺ stabler than the lowest H⁻ up to the conduction edge, in all eight cells, and in HSE06 no neutral atom was stable at any of 58 sites, as measured carriers and muons imply. A hydroxyl beside two trapped electrons, which was searched after that check, is stabler than the cell's lowest H⁺ at the edge in one of them in DD-PBE0 and HISS, and in none in r²SCAN or HSE06. With no bar set, H⁻'s filled level there (at the 50 or so sites where it stood out from the valence band) was on average 27% shallower in HSE06 than a measured state that grows with H but may be OH's, and 3 to 6% deeper in HISS and DD-PBE0. Five of hydrogen's harmonic wavenumbers in crystalline ZnO and In₂O₃ were 5.3% from measured ones in r²SCAN (root mean square, with the stretches' anharmonicity taken out), which just misses our bar of 5%. HSE06's gap of amorphous InGaZnO₄ is 21% under measured ones, and DD-PBE0's and HISS's are 8 to 9% over."], "members": [{"member": "In:Ga:Zn = 5:0:1, cooled at 30 K/ps", "note": "7 cells have it, and the standard error is about 0.05.", "r²SCAN": 1.09, "HSE06": 0.98, "DD-PBE0": 0.7, "HISS": 0.53, "HSE06, relaxed": 0.92}, {"member": "In:Ga:Zn = 4:1:1, cooled at 10 K/ps", "note": "7 cells have it, and the standard error is about 0.07.", "r²SCAN": 0.92, "HSE06": 0.75, "DD-PBE0": 0.41, "HISS": 0.29, "HSE06, relaxed": 0.69}, {"member": "In:Ga:Zn = 3:2:1, cooled at 10 K/ps", "note": "8 cells have it, and the standard error is about 0.07.", "r²SCAN": 0.93, "HSE06": 0.77, "DD-PBE0": 0.39, "HISS": 0.32, "HSE06, relaxed": 0.73}, {"member": "In:Ga:Zn = 2:3:1, cooled at 10 K/ps", "note": "8 cells have it, and the standard error is about 0.11.", "r²SCAN": 0.69, "HSE06": 0.52, "DD-PBE0": 0.06, "HISS": 0.02, "HSE06, relaxed": 0.48}, {"member": "In:Ga:Zn = 1:4:1, cooled at 10 K/ps", "note": "8 cells have it, and the standard error is about 0.09.", "r²SCAN": 0.44, "HSE06": 0.26, "DD-PBE0": -0.25, "HISS": -0.2, "HSE06, relaxed": 0.22}, {"member": "In:Ga:Zn = 0:5:1, cooled at 10 K/ps", "note": "8 cells have it, and the standard error is about 0.07.", "r²SCAN": 0.37, "HSE06": 0.19, "DD-PBE0": -0.36, "HISS": -0.22, "HSE06, relaxed": 0.17}], "agreement": {"margin": 0.15, "all methods": {"on_each_member's_sign": {"agree": 3, "disagree": 2, "too_close_to_tell": 1}, "on_each_pair's_order": {"agree": 13, "disagree": 0, "too_close_to_tell": 2}}, "HSE06 against r²SCAN": {"on_each_member's_sign": {"agree": 6, "disagree": 0}, "on_each_pair's_order": {"agree": 13, "disagree": 0, "too_close_to_tell": 2}, "mean_difference": -0.162, "mean_absolute_difference_as_percent_of_the_mean_size": 21.8, "mean_absolute_difference_in_changes_between_members_as_percent_of_their_mean_size": 7.7}, "DD-PBE0 against r²SCAN": {"on_each_member's_sign": {"agree": 3, "disagree": 2, "too_close_to_tell": 1}, "on_each_pair's_order": {"agree": 13, "disagree": 0, "too_close_to_tell": 2}, "mean_difference": -0.582, "mean_absolute_difference_as_percent_of_the_mean_size": 78.6, "mean_absolute_difference_in_changes_between_members_as_percent_of_their_mean_size": 44.0}, "HISS against r²SCAN": {"on_each_member's_sign": {"agree": 3, "disagree": 2, "too_close_to_tell": 1}, "on_each_pair's_order": {"agree": 13, "disagree": 0, "too_close_to_tell": 2}, "mean_difference": -0.617, "mean_absolute_difference_as_percent_of_the_mean_size": 83.3, "mean_absolute_difference_in_changes_between_members_as_percent_of_their_mean_size": 13.6}, "HSE06, relaxed against r²SCAN": {"on_each_member's_sign": {"agree": 6, "disagree": 0}, "on_each_pair's_order": {"agree": 13, "disagree": 0, "too_close_to_tell": 2}, "mean_difference": -0.205, "mean_absolute_difference_as_percent_of_the_mean_size": 27.7, "mean_absolute_difference_in_changes_between_members_as_percent_of_their_mean_size": 7.0}}}, {"quantity": "the mean over cells of the long-range barrier at charge +1, in eV", "methods_and_checks": ["Plane-wave PAW DFT, in periodic amorphous cells of about 72 metal atoms that a learned potential quenched and r²SCAN relaxed. r²SCAN found the structures, and the hybrids are single points there. DD-PBE0 has 1/ε∞ of exact exchange, and HISS is a double range-separated hybrid. \"HSE06, relaxed\" is no single point, but has each structure converged again in HSE06. The hybrids ran only at each cell's weightiest sites and saddles, of which there are mostly 10 to 25. The film wasn't annealed about the proton. At −1, H may be H⁻ on metal, or a hydroxyl beside two electrons that metals trap, which in In–Ga–Zn oxides is usually the lower. The methods share their cells, so they can agree on a difference that is only the cells' scatter, and the margin is only about one standard error of a difference. D is the diffusivity of one defect of charge +1 on a cell's network of hops, and the barrier is that of the lowest way across it. D at the edge is for the Fermi level at the conduction edge, if the proton freely becomes the cell's lowest hydride or, where that was searched, its lowest hydroxyl beside two trapped electrons, which are assumed not to move. It counts H's own three modes in each. A hydride can in fact hop, which may raise it by several decades where the (+1/−1) level is in the gap, while a lower form at −1 would lower it. For H⁺ in crystalline In₂O₃, HSE06's diffusivity at 450 °C was 6 times the measured one, within our bar of 30 times, but its activation energy was 44% (0.21 eV) too high, which misses our bar of 25%. In amorphous InGaZnO₄, HSE06's diffusivity (a geometric mean of eight cells) was off from four measured ones by a factor of 12 (from the logarithms' root mean square), within the bar of 30, being about 12 times too low at 100 °C and 19 times too high at 400. Its activation energy was 54% (0.44 eV) over the slope through those four, which misses the bar of 25%, and the other methods' were 46 to 68% over. The search was widened after the first comparison, in which HSE06 had a factor of 14 and 61%. The four are from one study, by way of a later paper's figure, of films rich in H whose ratio we took to be 1:1:1, and don't lie on one line: deuterium's slope up to 200 °C is 0.89 eV, and H's from 300 °C is 1.29. In crystalline ZnO, where we set no bar as measured slopes disagree, HSE06's diffusivity at 300 °C was about 85 times two measured ones, which traps may lower. Models of films' anneals and transistors' drift that were built on like calculations have missed their tests against measurements."], "members": [{"member": "In:Ga:Zn = 5:0:1, cooled at 30 K/ps", "note": "7 cells have it, and the standard error is about 0.04. ", "r²SCAN": 1.24, "HSE06": 1.26, "DD-PBE0": 1.26, "HISS": 1.36, "HSE06, relaxed": 1.25}, {"member": "In:Ga:Zn = 4:1:1, cooled at 10 K/ps", "note": "7 cells have it, and the standard error is about 0.10.", "r²SCAN": 1.3, "HSE06": 1.36, "DD-PBE0": 1.37, "HISS": 1.53, "HSE06, relaxed": 1.34}, {"member": "In:Ga:Zn = 3:2:1, cooled at 10 K/ps", "note": "8 cells have it, and the standard error is about 0.06.", "r²SCAN": 1.19, "HSE06": 1.25, "DD-PBE0": 1.26, "HISS": 1.39, "HSE06, relaxed": 1.25}, {"member": "In:Ga:Zn = 2:3:1, cooled at 10 K/ps", "note": "8 cells have it, and the standard error is about 0.04.", "r²SCAN": 1.39, "HSE06": 1.4, "DD-PBE0": 1.42, "HISS": 1.49, "HSE06, relaxed": 1.42}, {"member": "In:Ga:Zn = 1:4:1, cooled at 10 K/ps", "note": "8 cells have it, and the standard error is about 0.04.", "r²SCAN": 1.39, "HSE06": 1.42, "DD-PBE0": 1.45, "HISS": 1.54, "HSE06, relaxed": 1.42}, {"member": "In:Ga:Zn = 0:5:1, cooled at 10 K/ps", "note": "8 cells have it, and the standard error is about 0.10.", "r²SCAN": 1.34, "HSE06": 1.39, "DD-PBE0": 1.43, "HISS": 1.54, "HSE06, relaxed": 1.39}], "agreement": {"margin": 0.14, "all methods": {"on_each_member's_sign": {"agree": 6, "disagree": 0}, "on_each_pair's_order": {"agree": 2, "disagree": 0, "too_close_to_tell": 13}}, "HSE06 against r²SCAN": {"on_each_member's_sign": {"agree": 6, "disagree": 0}, "on_each_pair's_order": {"agree": 3, "disagree": 0, "too_close_to_tell": 12}, "mean_difference": 0.0383, "mean_absolute_difference_as_percent_of_the_mean_size": 2.9, "mean_absolute_difference_in_changes_between_members_as_percent_of_their_mean_size": null}, "DD-PBE0 against r²SCAN": {"on_each_member's_sign": {"agree": 6, "disagree": 0}, "on_each_pair's_order": {"agree": 5, "disagree": 0, "too_close_to_tell": 10}, "mean_difference": 0.0567, "mean_absolute_difference_as_percent_of_the_mean_size": 4.3, "mean_absolute_difference_in_changes_between_members_as_percent_of_their_mean_size": null}, "HISS against r²SCAN": {"on_each_member's_sign": {"agree": 6, "disagree": 0}, "on_each_pair's_order": {"agree": 3, "disagree": 0, "too_close_to_tell": 12}, "mean_difference": 0.167, "mean_absolute_difference_as_percent_of_the_mean_size": 12.7, "mean_absolute_difference_in_changes_between_members_as_percent_of_their_mean_size": null}, "HSE06, relaxed against r²SCAN": {"on_each_member's_sign": {"agree": 6, "disagree": 0}, "on_each_pair's_order": {"agree": 4, "disagree": 0, "too_close_to_tell": 11}, "mean_difference": 0.0367, "mean_absolute_difference_as_percent_of_the_mean_size": 2.8, "mean_absolute_difference_in_changes_between_members_as_percent_of_their_mean_size": null}}}, {"quantity": "the mean over cells of the formation energy at charge +1 at the top of the lowest way of hops across a cell, with the Fermi level at the conduction edge, in eV", "methods_and_checks": ["Plane-wave PAW DFT, in periodic amorphous cells of about 72 metal atoms that a learned potential quenched and r²SCAN relaxed. r²SCAN found the structures, and the hybrids are single points there. DD-PBE0 has 1/ε∞ of exact exchange, and HISS is a double range-separated hybrid. \"HSE06, relaxed\" is no single point, but has each structure converged again in HSE06. The hybrids ran only at each cell's weightiest sites and saddles, of which there are mostly 10 to 25. The film wasn't annealed about the proton. At −1, H may be H⁻ on metal, or a hydroxyl beside two electrons that metals trap, which in In–Ga–Zn oxides is usually the lower. The methods share their cells, so they can agree on a difference that is only the cells' scatter, and the margin is only about one standard error of a difference. A formation energy has the Fermi level at the same method's conduction edge, with the atoms at rest, counts O from ½O₂ and H from ½H₂, and has Kumagai and Oba's correction for a charge's images, as the mean over the cell's converged structures at that charge. The level is the Fermi level at which the lowest forms that were found at the two charges tie, wherever they lie in the cell. It's counted from that edge, so one in the gap is negative. For H⁺ in crystalline In₂O₃, HSE06's diffusivity at 450 °C was 6 times the measured one, within our bar of 30 times, but its activation energy was 44% (0.21 eV) too high, which misses our bar of 25%. In amorphous InGaZnO₄, HSE06's diffusivity (a geometric mean of eight cells) was off from four measured ones by a factor of 12 (from the logarithms' root mean square), within the bar of 30, being about 12 times too low at 100 °C and 19 times too high at 400. Its activation energy was 54% (0.44 eV) over the slope through those four, which misses the bar of 25%, and the other methods' were 46 to 68% over. The search was widened after the first comparison, in which HSE06 had a factor of 14 and 61%. The four are from one study, by way of a later paper's figure, of films rich in H whose ratio we took to be 1:1:1, and don't lie on one line: deuterium's slope up to 200 °C is 0.89 eV, and H's from 300 °C is 1.29. In crystalline ZnO, where we set no bar as measured slopes disagree, HSE06's diffusivity at 300 °C was about 85 times two measured ones, which traps may lower. Models of films' anneals and transistors' drift that were built on like calculations have missed their tests against measurements."], "members": [{"member": "In:Ga:Zn = 5:0:1, cooled at 30 K/ps", "note": "7 cells have it, and the standard error is about 0.03. ", "r²SCAN": -0.51, "HSE06": -0.38, "DD-PBE0": -0.1, "HISS": 0.0, "HSE06, relaxed": -0.35}, {"member": "In:Ga:Zn = 4:1:1, cooled at 10 K/ps", "note": "7 cells have it, and the standard error is about 0.04.", "r²SCAN": -0.25, "HSE06": -0.09, "DD-PBE0": 0.24, "HISS": 0.32, "HSE06, relaxed": -0.06}, {"member": "In:Ga:Zn = 3:2:1, cooled at 10 K/ps", "note": "8 cells have it, and the standard error is about 0.03.", "r²SCAN": -0.07, "HSE06": 0.11, "DD-PBE0": 0.48, "HISS": 0.52, "HSE06, relaxed": 0.16}, {"member": "In:Ga:Zn = 2:3:1, cooled at 10 K/ps", "note": "8 cells have it, and the standard error is about 0.04.", "r²SCAN": 0.19, "HSE06": 0.37, "DD-PBE0": 0.8, "HISS": 0.73, "HSE06, relaxed": 0.42}, {"member": "In:Ga:Zn = 1:4:1, cooled at 10 K/ps", "note": "8 cells have it, and the standard error is about 0.05.", "r²SCAN": 0.51, "HSE06": 0.73, "DD-PBE0": 1.2, "HISS": 1.11, "HSE06, relaxed": 0.76}, {"member": "In:Ga:Zn = 0:5:1, cooled at 10 K/ps", "note": "8 cells have it, and the standard error is about 0.05.", "r²SCAN": 0.78, "HSE06": 1.05, "DD-PBE0": 1.6, "HISS": 1.49, "HSE06, relaxed": 1.08}], "agreement": {"margin": 0.07, "all methods": {"on_each_member's_sign": {"agree": 3, "disagree": 1, "too_close_to_tell": 2}, "on_each_pair's_order": {"agree": 15, "disagree": 0}}, "HSE06 against r²SCAN": {"on_each_member's_sign": {"agree": 5, "disagree": 0, "too_close_to_tell": 1}, "on_each_pair's_order": {"agree": 15, "disagree": 0}, "mean_difference": 0.19, "mean_absolute_difference_as_percent_of_the_mean_size": 49.4, "mean_absolute_difference_in_changes_between_members_as_percent_of_their_mean_size": 9.8}, "DD-PBE0 against r²SCAN": {"on_each_member's_sign": {"agree": 4, "disagree": 1, "too_close_to_tell": 1}, "on_each_pair's_order": {"agree": 15, "disagree": 0}, "mean_difference": 0.595, "mean_absolute_difference_as_percent_of_the_mean_size": 154.5, "mean_absolute_difference_in_changes_between_members_as_percent_of_their_mean_size": 30.1}, "HISS against r²SCAN": {"on_each_member's_sign": {"agree": 3, "disagree": 1, "too_close_to_tell": 2}, "on_each_pair's_order": {"agree": 15, "disagree": 0}, "mean_difference": 0.587, "mean_absolute_difference_as_percent_of_the_mean_size": 152.4, "mean_absolute_difference_in_changes_between_members_as_percent_of_their_mean_size": 13.3}, "HSE06, relaxed against r²SCAN": {"on_each_member's_sign": {"agree": 4, "disagree": 0, "too_close_to_tell": 2}, "on_each_pair's_order": {"agree": 15, "disagree": 0}, "mean_difference": 0.227, "mean_absolute_difference_as_percent_of_the_mean_size": 58.9, "mean_absolute_difference_in_changes_between_members_as_percent_of_their_mean_size": 9.8}}}, {"quantity": "the mean over cells of log10 of D, in cm²/s, at 300 °C", "methods_and_checks": ["Plane-wave PAW DFT, in periodic amorphous cells of about 72 metal atoms that a learned potential quenched and r²SCAN relaxed. r²SCAN found the structures, and the hybrids are single points there. DD-PBE0 has 1/ε∞ of exact exchange, and HISS is a double range-separated hybrid. \"HSE06, relaxed\" is no single point, but has each structure converged again in HSE06. The hybrids ran only at each cell's weightiest sites and saddles, of which there are mostly 10 to 25. The film wasn't annealed about the proton. At −1, H may be H⁻ on metal, or a hydroxyl beside two electrons that metals trap, which in In–Ga–Zn oxides is usually the lower. The methods share their cells, so they can agree on a difference that is only the cells' scatter, and the margin is only about one standard error of a difference. D is the diffusivity of one defect of charge +1 on a cell's network of hops, and the barrier is that of the lowest way across it. D at the edge is for the Fermi level at the conduction edge, if the proton freely becomes the cell's lowest hydride or, where that was searched, its lowest hydroxyl beside two trapped electrons, which are assumed not to move. It counts H's own three modes in each. A hydride can in fact hop, which may raise it by several decades where the (+1/−1) level is in the gap, while a lower form at −1 would lower it. For H⁺ in crystalline In₂O₃, HSE06's diffusivity at 450 °C was 6 times the measured one, within our bar of 30 times, but its activation energy was 44% (0.21 eV) too high, which misses our bar of 25%. In amorphous InGaZnO₄, HSE06's diffusivity (a geometric mean of eight cells) was off from four measured ones by a factor of 12 (from the logarithms' root mean square), within the bar of 30, being about 12 times too low at 100 °C and 19 times too high at 400. Its activation energy was 54% (0.44 eV) over the slope through those four, which misses the bar of 25%, and the other methods' were 46 to 68% over. The search was widened after the first comparison, in which HSE06 had a factor of 14 and 61%. The four are from one study, by way of a later paper's figure, of films rich in H whose ratio we took to be 1:1:1, and don't lie on one line: deuterium's slope up to 200 °C is 0.89 eV, and H's from 300 °C is 1.29. In crystalline ZnO, where we set no bar as measured slopes disagree, HSE06's diffusivity at 300 °C was about 85 times two measured ones, which traps may lower. Models of films' anneals and transistors' drift that were built on like calculations have missed their tests against measurements."], "members": [{"member": "In:Ga:Zn = 5:0:1, cooled at 30 K/ps", "note": "7 cells have it, and the standard error is about 0.3. ", "r²SCAN": -11.7, "HSE06": -11.7, "DD-PBE0": -11.7, "HISS": -12.3, "HSE06, relaxed": -11.8}, {"member": "In:Ga:Zn = 4:1:1, cooled at 10 K/ps", "note": "7 cells have it, and the standard error is about 0.6.", "r²SCAN": -12.2, "HSE06": -12.7, "DD-PBE0": -12.8, "HISS": -14.0, "HSE06, relaxed": -12.6}, {"member": "In:Ga:Zn = 3:2:1, cooled at 10 K/ps", "note": "8 cells have it, and the standard error is about 0.4.", "r²SCAN": -11.2, "HSE06": -11.6, "DD-PBE0": -11.7, "HISS": -12.6, "HSE06, relaxed": -11.6}, {"member": "In:Ga:Zn = 2:3:1, cooled at 10 K/ps", "note": "8 cells have it, and the standard error is about 0.5.", "r²SCAN": -13.1, "HSE06": -13.1, "DD-PBE0": -13.2, "HISS": -13.9, "HSE06, relaxed": -13.3}, {"member": "In:Ga:Zn = 1:4:1, cooled at 10 K/ps", "note": "8 cells have it, and the standard error is about 0.4.", "r²SCAN": -13.0, "HSE06": -13.3, "DD-PBE0": -13.4, "HISS": -14.3, "HSE06, relaxed": -13.3}, {"member": "In:Ga:Zn = 0:5:1, cooled at 10 K/ps", "note": "8 cells have it, and the standard error is about 0.8.", "r²SCAN": -12.4, "HSE06": -12.8, "DD-PBE0": -13.1, "HISS": -13.8, "HSE06, relaxed": -12.8}], "agreement": {"margin": 1.09, "all methods": {"on_each_member's_sign": {"agree": 6, "disagree": 0}, "on_each_pair's_order": {"agree": 5, "disagree": 0, "too_close_to_tell": 10}}, "HSE06 against r²SCAN": {"on_each_member's_sign": {"agree": 6, "disagree": 0}, "on_each_pair's_order": {"agree": 5, "disagree": 0, "too_close_to_tell": 10}, "mean_difference": -0.267, "mean_absolute_difference_as_percent_of_the_mean_size": 2.2, "mean_absolute_difference_in_changes_between_members_as_percent_of_their_mean_size": null}, "DD-PBE0 against r²SCAN": {"on_each_member's_sign": {"agree": 6, "disagree": 0}, "on_each_pair's_order": {"agree": 5, "disagree": 0, "too_close_to_tell": 10}, "mean_difference": -0.383, "mean_absolute_difference_as_percent_of_the_mean_size": 3.1, "mean_absolute_difference_in_changes_between_members_as_percent_of_their_mean_size": null}, "HISS against r²SCAN": {"on_each_member's_sign": {"agree": 6, "disagree": 0}, "on_each_pair's_order": {"agree": 5, "disagree": 0, "too_close_to_tell": 10}, "mean_difference": -1.22, "mean_absolute_difference_as_percent_of_the_mean_size": 9.9, "mean_absolute_difference_in_changes_between_members_as_percent_of_their_mean_size": null}, "HSE06, relaxed against r²SCAN": {"on_each_member's_sign": {"agree": 6, "disagree": 0}, "on_each_pair's_order": {"agree": 5, "disagree": 0, "too_close_to_tell": 10}, "mean_difference": -0.3, "mean_absolute_difference_as_percent_of_the_mean_size": 2.4, "mean_absolute_difference_in_changes_between_members_as_percent_of_their_mean_size": null}}}, {"quantity": "the mean over cells of log10 of D at the edge, in cm²/s, at 300 °C", "methods_and_checks": ["Plane-wave PAW DFT, in periodic amorphous cells of about 72 metal atoms that a learned potential quenched and r²SCAN relaxed. r²SCAN found the structures, and the hybrids are single points there. DD-PBE0 has 1/ε∞ of exact exchange, and HISS is a double range-separated hybrid. \"HSE06, relaxed\" is no single point, but has each structure converged again in HSE06. The hybrids ran only at each cell's weightiest sites and saddles, of which there are mostly 10 to 25. The film wasn't annealed about the proton. At −1, H may be H⁻ on metal, or a hydroxyl beside two electrons that metals trap, which in In–Ga–Zn oxides is usually the lower. The methods share their cells, so they can agree on a difference that is only the cells' scatter, and the margin is only about one standard error of a difference. D is the diffusivity of one defect of charge +1 on a cell's network of hops, and the barrier is that of the lowest way across it. D at the edge is for the Fermi level at the conduction edge, if the proton freely becomes the cell's lowest hydride or, where that was searched, its lowest hydroxyl beside two trapped electrons, which are assumed not to move. It counts H's own three modes in each. A hydride can in fact hop, which may raise it by several decades where the (+1/−1) level is in the gap, while a lower form at −1 would lower it. For H⁺ in crystalline In₂O₃, HSE06's diffusivity at 450 °C was 6 times the measured one, within our bar of 30 times, but its activation energy was 44% (0.21 eV) too high, which misses our bar of 25%. In amorphous InGaZnO₄, HSE06's diffusivity (a geometric mean of eight cells) was off from four measured ones by a factor of 12 (from the logarithms' root mean square), within the bar of 30, being about 12 times too low at 100 °C and 19 times too high at 400. Its activation energy was 54% (0.44 eV) over the slope through those four, which misses the bar of 25%, and the other methods' were 46 to 68% over. The search was widened after the first comparison, in which HSE06 had a factor of 14 and 61%. The four are from one study, by way of a later paper's figure, of films rich in H whose ratio we took to be 1:1:1, and don't lie on one line: deuterium's slope up to 200 °C is 0.89 eV, and H's from 300 °C is 1.29. In crystalline ZnO, where we set no bar as measured slopes disagree, HSE06's diffusivity at 300 °C was about 85 times two measured ones, which traps may lower. Models of films' anneals and transistors' drift that were built on like calculations have missed their tests against measurements."], "members": [{"member": "In:Ga:Zn = 5:0:1, cooled at 30 K/ps", "note": "7 cells have it, and the standard error is about 0.3. ", "r²SCAN": -11.7, "HSE06": -11.7, "DD-PBE0": -11.7, "HISS": -12.3, "HSE06, relaxed": -11.8}, {"member": "In:Ga:Zn = 4:1:1, cooled at 10 K/ps", "note": "7 cells have it, and the standard error is about 0.6.", "r²SCAN": -12.2, "HSE06": -12.7, "DD-PBE0": -12.8, "HISS": -14.0, "HSE06, relaxed": -12.6}, {"member": "In:Ga:Zn = 3:2:1, cooled at 10 K/ps", "note": "8 cells have it, and the standard error is about 0.4.", "r²SCAN": -11.2, "HSE06": -11.6, "DD-PBE0": -11.7, "HISS": -12.6, "HSE06, relaxed": -11.6}, {"member": "In:Ga:Zn = 2:3:1, cooled at 10 K/ps", "note": "8 cells have it, and the standard error is about 0.5.", "r²SCAN": -13.1, "HSE06": -13.1, "DD-PBE0": -13.9, "HISS": -14.3, "HSE06, relaxed": -13.3}, {"member": "In:Ga:Zn = 1:4:1, cooled at 10 K/ps", "note": "8 cells have it, and the standard error is about 0.4.", "r²SCAN": -13.0, "HSE06": -13.3, "DD-PBE0": -16.7, "HISS": -15.9, "HSE06, relaxed": -13.3}, {"member": "In:Ga:Zn = 0:5:1, cooled at 10 K/ps", "note": "8 cells have it, and the standard error is about 0.6.", "r²SCAN": -12.4, "HSE06": -12.9, "DD-PBE0": -19.2, "HISS": -16.8, "HSE06, relaxed": -13.0}], "agreement": {"margin": 0.84, "all methods": {"on_each_member's_sign": {"agree": 6, "disagree": 0}, "on_each_pair's_order": {"agree": 6, "disagree": 0, "too_close_to_tell": 9}}, "HSE06 against r²SCAN": {"on_each_member's_sign": {"agree": 6, "disagree": 0}, "on_each_pair's_order": {"agree": 6, "disagree": 0, "too_close_to_tell": 9}, "mean_difference": -0.283, "mean_absolute_difference_as_percent_of_the_mean_size": 2.3, "mean_absolute_difference_in_changes_between_members_as_percent_of_their_mean_size": 30.1}, "DD-PBE0 against r²SCAN": {"on_each_member's_sign": {"agree": 6, "disagree": 0}, "on_each_pair's_order": {"agree": 7, "disagree": 0, "too_close_to_tell": 8}, "mean_difference": -2.07, "mean_absolute_difference_as_percent_of_the_mean_size": 16.8, "mean_absolute_difference_in_changes_between_members_as_percent_of_their_mean_size": 322.1}, "HISS against r²SCAN": {"on_each_member's_sign": {"agree": 6, "disagree": 0}, "on_each_pair's_order": {"agree": 6, "disagree": 0, "too_close_to_tell": 9}, "mean_difference": -2.05, "mean_absolute_difference_as_percent_of_the_mean_size": 16.7, "mean_absolute_difference_in_changes_between_members_as_percent_of_their_mean_size": 180.1}, "HSE06, relaxed against r²SCAN": {"on_each_member's_sign": {"agree": 6, "disagree": 0}, "on_each_pair's_order": {"agree": 6, "disagree": 0, "too_close_to_tell": 9}, "mean_difference": -0.333, "mean_absolute_difference_as_percent_of_the_mean_size": 2.7, "mean_absolute_difference_in_changes_between_members_as_percent_of_their_mean_size": 23.5}}}]}